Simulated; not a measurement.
{"formula": "GeSi3", "space_group": "P-4m2", "property": "a dopant's or impurity's charge states, levels and formation energy", "of": {"defect": "Na on Ge's site"}, "series": ["Guests on Ge's site in GeSi3 (P-4m2)", "Na on Ge's site in different crystals"], "results": {"r²SCAN": {"method": {"name": "r²SCAN supercell at one k-point, searched from several starting structures in PBEsol, corrected for its size, and set against HSE06's band edges, with the energies of the states that are stable or nearly so from a larger supercell of 96 atoms at four k-points", "program": "VASP 6.6.1 for the supercells and the alignment of the band edges, and our DFT code for the host's permittivities, gap in HSE06 and competing phases, with our own scripts for the search, the relaxations and the size correction", "known_error": "As it's run here, against 16 measured levels of s and p elements on a site (12 in Si or Ge), this method was 0.09 eV off on average, or 7% of the gap (34% at worst), where guessing mid-gap is 31% off. That passed our mark. It gave no value for 2 more. For impurities of all sorts it missed our pass mark in Ge, since it lacked over a fifth of the levels and it often mistook the change from one guest to another: 29 levels were 24% of the gap off on average, and mostly too high. The tests of the method as it's run here weren't blind: the calculation, and our rules for which values count, were refined after results on those cases had been seen, though nothing was fitted to them. Formation energies were checked only for 8 interstitial 3d metals in Si, and were 0.43 eV (16%) from measured ones on average, and mostly too low.", "formation_energies": "They are VASP's, all raised by 0.01 eV, which is our DFT code's difference from it on single points at a charge of 0, each with its own elements. That is because VASP's PAW files here are lighter."}, "values": {"host_band_gap_in_HSE06_eV": 0.92, "stable_charges": [1, 0, -1], "further_charges_may_be_stable": true, "transition_levels": [{"charges": "+1/0", "above_valence_band_eV": 0.27, "below_conduction_band_eV": 0.65}, {"charges": "0/-1", "above_valence_band_eV": 0.78, "below_conduction_band_eV": 0.15}], "formation_energy_with_fermi_level_at_valence_band_top_eV": {"+1": 4.03, "0": 4.3, "-1": 5.08}, "formation_energy_with_fermi_level_in_mid_gap_eV": 4.3, "growth_for_these_energies": {"favours_the_defect": "most", "chemical_potentials_from_elements_at_0_K_eV": {"Na": -0.42, "Ge": 0.0}, "in_equilibrium_with": ["the phases into which the crystal would decompose, in its place", "elemental Ge", "solid NaGe from the Materials Project"]}, "unpaired_electrons": {"+1": 2, "0": 1, "-1": null}}, "bader_charges": {"method": "Bader's partition of r²SCAN's density in our DFT code, on VASP's structures and spins, in units of e. They are usually much smaller than formal charges.", "doubt": "For this defect, or for many in silicon, our DFT code warned of the partition, or left some electrons in basins without a nucleus. So all these charges may be far off.", "by_the_cell's_charge": {"+1": {"guest": 0.79, "atom_that_it_replaces": -0.37, "nearest_neighbours": [{"element": "Si", "count": 4, "mean_charge": -0.18, "in_the_perfect_crystal": 0.16}]}, "0": {"guest": 0.8, "atom_that_it_replaces": -0.37, "nearest_neighbours": [{"element": "Ge", "count": 1, "mean_charge": -0.48, "in_the_perfect_crystal": -0.37}, {"element": "Si", "count": 6, "mean_charge": -0.1, "in_the_perfect_crystal": 0.12}]}, "−1": {"guest": 0.79, "atom_that_it_replaces": -0.37, "nearest_neighbours": [{"element": "Ge", "count": 1, "mean_charge": -0.52, "in_the_perfect_crystal": -0.37}, {"element": "Si", "count": 6, "mean_charge": -0.08, "in_the_perfect_crystal": 0.12}]}, "−2": {"guest": 0.79, "atom_that_it_replaces": -0.37, "nearest_neighbours": [{"element": "Ge", "count": 1, "mean_charge": -0.53, "in_the_perfect_crystal": -0.37}, {"element": "Si", "count": 6, "mean_charge": -0.08, "in_the_perfect_crystal": 0.12}]}}}, "second_code": {"method": "Our DFT code repeated the stable states in r²SCAN as single points on VASP's structures and spins, with its own PAW files and its own energies of the elements. It then searched each for a lower electronic state, with the spin free and the atoms held. The structures, the band edges, any change in a larger supercell and any hydrogen-like estimate are taken from the first calculation, so those aren't checked.", "levels_above_valence_band": {"(+1/0)": {"VASP_eV": 0.27, "dft_eV": 0.27, "difference_as_percent_of_the_gap": 0.4}, "(0/−1)": {"VASP_eV": 0.78, "dft_eV": 0.78, "difference_as_percent_of_the_gap": 0.8}}, "formation_energy_from_the_elements_in_mid_gap": {"VASP_eV": 3.87, "dft_eV": 3.88, "difference_as_percent": 0.2}, "search_by_charge": {"+1": "It found no state more than 0.05 eV lower.", "0": "It found no state more than 0.05 eV lower.", "−1": "It found no state more than 0.05 eV lower.", "−2": "It found no state more than 0.05 eV lower."}}, "g0w0": {"method": "Our DFT code ran G₀W₀ from r²SCAN, without spin–orbit coupling, on the host's own cell, with a k-mesh of 4×4×3, and on the defect's closed shells, with the supercell's 48 sites and one k-point. A closed shell's quasiparticle gives the level with the atoms held, and our own code corrects that for the cell's size, taking its charge as a point. VASP's energy of the relaxation that follows is added where an electron leaves, and subtracted where one arrives. A level that takes several electrons at once is the mean of its steps. These levels weren't converged in the cell's size or checked against measurements, and a d or f level can depend strongly on the functional from which G₀W₀ starts.", "host's_gap_eV": 1.05, "levels": {"(0/−1)": {"r²SCAN's_level_as_percent_of_HSE06's_gap": 84, "doubt": "Our DFT code warned of this quasiparticle, or it mixes several of r²SCAN's orbitals.", "G₀W₀'s_level_above_its_valence_band_eV": 0.86, "as_percent_of_its_gap": 82, "steps": [{"from_charge": -1, "to_charge": 0, "G₀W₀'s_level_with_the_atoms_held_eV": 0.5, "r²SCAN's_relaxation_energy_eV": 0.29, "doubt": "Relaxed from its copy nearest the initial structure, the final state lies 0.09 eV higher in this supercell, so the relaxation energy is unsure by at least that difference.", "change_in_a_larger_supercell_eV": 0.07}]}}}}, "HSE06": {"method": {"name": "HSE06 supercell at one k-point, with the atoms relaxed from where r²SCAN left them after a search in PBEsol, and corrected for its size, with r²SCAN's changes of energy in a larger supercell of 96 atoms at four k-points", "program": "Our DFT code, after the semilocal runs in VASP 6.6.1, with our own scripts for the search, the relaxations and the size correction", "known_error": "As it's run here, against 18 measured levels of s and p elements on a site (13 in Si or Ge), this method was 0.08 eV off on average, or 9% of the gap (36% at worst), and mostly too high, where guessing mid-gap is 32% off. That passed our mark. For impurities of all sorts it missed our pass mark in Ge, since it lacked over a fifth of the levels and it often mistook the change from one guest to another: 30 levels were 24% of the gap off on average, and mostly too high. The tests of the method as it's run here weren't blind: the calculation, and our rules for which values count, were refined after results on those cases had been seen, though nothing was fitted to them."}, "values": {"host_band_gap_eV": 0.91, "stable_charges": [1, 0, -1], "further_charges_may_be_stable": true, "transition_levels": [{"charges": "+1/0", "above_valence_band_eV": 0.2, "below_conduction_band_eV": 0.71}, {"charges": "0/-1", "above_valence_band_eV": 0.72, "below_conduction_band_eV": 0.2}]}}, "DD-RSH-CAM": {"method": {"name": "DD-RSH-CAM supercell at one k-point, with the atoms relaxed from where r²SCAN left them after a search in PBEsol, and corrected for its size, with r²SCAN's changes of energy in a larger supercell of 96 atoms at four k-points", "program": "Our DFT code, after the semilocal runs in VASP 6.6.1, with our own scripts for the search, the relaxations and the size correction", "known_error": "As it's run here, against 16 measured levels of s and p elements on a site (13 in Si or Ge), this method was 0.10 eV off on average, or 10% of the gap (42% at worst), and mostly too high, where guessing mid-gap is 31% off. That passed our mark. It gave no value for 2 more. For impurities of all sorts it missed our pass mark in Ge, since it lacked over a fifth of the levels and it often mistook the change from one guest to another: 30 levels were 23% of the gap off on average, and mostly too high. The tests of the method as it's run here weren't blind: the calculation, and our rules for which values count, were refined after results on those cases had been seen, though nothing was fitted to them."}, "values": {"host_band_gap_eV": 0.86, "stable_charges": [1, 0, -1], "further_charges_may_be_stable": true, "transition_levels": [{"charges": "+1/0", "above_valence_band_eV": 0.12, "below_conduction_band_eV": 0.74}, {"charges": "0/-1", "above_valence_band_eV": 0.67, "below_conduction_band_eV": 0.2}]}}}, "formation_energy_from_the_elements_in_mid_gap": {"about": "The guest comes from its element at 0 K, and any atom that it replaces returns to its own, so no compound limits their chemical potentials. The Fermi level is in the middle of HSE06's gap, and each method has its own lowest charge there. The elements have r²SCAN's structures and magnetic orders in each method, but for weak moments and moves worth under 0.05 eV, and any change that r²SCAN found in a larger supercell is added in each. Unless it's noted otherwise, the r²SCAN and rev-vdW-DF2 values are VASP's, shifted by our DFT code's difference from it on single points in r²SCAN. The HSE06 value comes from the same code and supercells as its levels, with no dispersion forces. The rev-vdW-DF2 value comes from single points in VASP on r²SCAN's structures and spins, at each charge within 0.5 eV of the lowest in r²SCAN. HSE06's and rev-vdW-DF2's formation energies haven't been checked against measurements.", "r²SCAN": {"program": "VASP, shifted towards our DFT code", "charge": 0, "energy_eV": 3.88}, "HSE06": {"program": "our DFT code", "charge": 0, "energy_eV": 4.16, "by_charge_with_fermi_level_at_valence_band_top_eV": {"+1": 3.96, "0": 4.16, "−1": 4.88}}, "rev-vdW-DF2": {"program": "VASP, shifted towards our DFT code", "charge": 0, "energy_eV": 3.49}, "agreement": {"on_the_sign": "they agree", "spread_eV": 0.67, "spread_as_percent_of_the_mean_size": 17}}, "explaining_quantities": {"about": "These are for the first supercell, and the charges that came out stable, except those whose energy is only an estimate. Each functional relaxes from the last one's structure, and stops once it's predicted to gain under 8 meV more (16 in r²SCAN, after its first step), so distances may be a few hundredths of an Å off its own minimum, or still the last one's. One k-point can split bonds that should be equal, by as much as 6% for a soft centre in a narrow gap, and so a splitting of that size doesn't show a real distortion. A guest's move off its site may be false too. Orbitals are Kohn–Sham ones at the supercell's one k-point, which misses the band edges, and count from that functional's own valence-band top with no correction for the cell's charge, so they aren't transition levels. The nearest atoms needn't all be bonded.", "host_band_edges_on_r²SCAN's_structure_with_the_mean_potentials_aligned": {"r²SCAN": {"valence_band_top_eV": 0.0, "conduction_band_bottom_eV": 0.57}, "HSE06": {"valence_band_top_eV": -0.23, "conduction_band_bottom_eV": 0.69}}, "host_static_permittivity_in_r²SCAN_principal_values": [12.4, 12.4, 12.4], "r²SCAN": {"moments_and_shares": "within VASP's atomic spheres", "nearest_atoms_of_the_replaced_atom_Å": {"Si": [2.39, 2.39, 2.4, 2.4]}, "by_charge": {"+1": {"nearest_atoms_Å": {"Si": [2.68, 2.85, 2.88, 2.88]}, "guest_off_its_site_Å": 0.78, "largest_move_of_a_host_atom_Å": 1.05, "the_cell's_moment_μB": 2, "moment_on_the_guest_μB": 0.02, "highest_filled_orbital": {"eV": -0.1, "percent_on_the_guest": 2}, "lowest_empty_orbital": {"eV": 0.49, "percent_on_the_guest": 3}}, "0": {"nearest_atoms_Å": {"Si": [2.76, 2.89, 2.92, 2.92, 3.18, 3.2], "Ge": [3.2]}, "guest_off_its_site_Å": 1.02, "largest_move_of_a_host_atom_Å": 1.37, "the_cell's_moment_μB": 1, "moment_on_the_guest_μB": 0.01, "highest_filled_orbital": {"eV": 0.04, "percent_on_the_guest": 1}, "lowest_empty_orbital": {"eV": 0.5, "percent_on_the_guest": 2}}, "-1": {"is_settled": false, "nearest_atoms_Å": {"Si": [2.73, 2.78, 2.86, 2.91, 3.23, 3.23], "Ge": [3.1]}, "guest_off_its_site_Å": 1.02, "largest_move_of_a_host_atom_Å": 1.34, "the_cell's_moment_μB": 0, "highest_filled_orbital": {"eV": 0.09, "percent_on_the_guest": 2}, "lowest_empty_orbital": {"eV": 0.61, "percent_on_the_guest": 1}}, "-2": {"is_settled": false, "nearest_atoms_Å": {"Si": [2.73, 2.79, 2.82, 2.84, 3.2, 3.22], "Ge": [3.08]}, "guest_off_its_site_Å": 1.02, "largest_move_of_a_host_atom_Å": 1.35, "the_cell's_moment_μB": 1, "moment_on_the_guest_μB": 0.01, "highest_filled_orbital": {"eV": 0.3, "percent_on_the_guest": 1}, "lowest_empty_orbital": {"eV": 0.73, "percent_on_the_guest": 1}}}}, "HSE06": {"moments_and_shares": "Hirshfeld's and Voronoi's, in our DFT code", "nearest_atoms_of_the_replaced_atom_Å": {"Si": [2.39, 2.39, 2.4, 2.4]}, "by_charge": {"+1": {"nearest_atoms_Å": {"Si": [2.7, 2.83, 2.88, 2.88]}, "guest_off_its_site_Å": 0.77, "largest_move_of_a_host_atom_Å": 1.04, "the_cell's_moment_μB": 2, "moment_on_the_guest_μB": 0.09, "highest_filled_orbital": {"eV": -0.05, "percent_on_the_guest": 5}, "lowest_empty_orbital": {"eV": 0.79, "percent_on_the_guest": 6}}, "0": {"nearest_atoms_Å": {"Si": [2.76, 2.9, 2.92, 2.93, 3.19, 3.21], "Ge": [3.23]}, "guest_off_its_site_Å": 1.01, "largest_move_of_a_host_atom_Å": 1.36, "the_cell's_moment_μB": 1, "moment_on_the_guest_μB": 0.05, "highest_filled_orbital": {"eV": 0.1, "percent_on_the_guest": 3}, "lowest_empty_orbital": {"eV": 0.83, "percent_on_the_guest": 6}}, "-1": {"nearest_atoms_Å": {"Si": [2.73, 2.76, 2.88, 2.91, 3.23, 3.24], "Ge": [3.12]}, "guest_off_its_site_Å": 1.01, "largest_move_of_a_host_atom_Å": 1.33, "the_cell's_moment_μB": 0, "highest_filled_orbital": {"eV": 0.08, "percent_on_the_guest": 3}, "lowest_empty_orbital": {"eV": 0.93, "percent_on_the_guest": 4}}, "-2": {"is_settled": false, "nearest_atoms_Å": {"Si": [2.74, 2.76, 2.81, 2.84, 3.21, 3.24], "Ge": [3.09]}, "guest_off_its_site_Å": 1.01, "largest_move_of_a_host_atom_Å": 1.35, "the_cell's_moment_μB": 1, "moment_on_the_guest_μB": 0.04, "highest_filled_orbital": {"eV": 0.3, "percent_on_the_guest": 5}, "lowest_empty_orbital": {"eV": 1.01, "percent_on_the_guest": 5}}}}, "DD-RSH-CAM": {"moments_and_shares": "Hirshfeld's and Voronoi's, in our DFT code", "nearest_atoms_of_the_replaced_atom_Å": {"Si": [2.39, 2.39, 2.4, 2.4]}, "by_charge": {"+1": {"nearest_atoms_Å": {"Si": [2.69, 2.82, 2.87, 2.88]}, "guest_off_its_site_Å": 0.78, "largest_move_of_a_host_atom_Å": 1.05, "the_cell's_moment_μB": 2, "moment_on_the_guest_μB": 0.09, "highest_filled_orbital": {"eV": -0.06, "percent_on_the_guest": 5}, "lowest_empty_orbital": {"eV": 0.71, "percent_on_the_guest": 6}}, "0": {"nearest_atoms_Å": {"Si": [2.76, 2.88, 2.91, 2.92, 3.18, 3.2], "Ge": [3.22]}, "guest_off_its_site_Å": 1.02, "largest_move_of_a_host_atom_Å": 1.37, "the_cell's_moment_μB": 1, "moment_on_the_guest_μB": 0.05, "highest_filled_orbital": {"eV": 0.04, "percent_on_the_guest": 3}, "lowest_empty_orbital": {"eV": 0.75, "percent_on_the_guest": 6}}, "-1": {"nearest_atoms_Å": {"Si": [2.73, 2.74, 2.87, 2.9, 3.22, 3.24], "Ge": [3.11]}, "guest_off_its_site_Å": 1.02, "largest_move_of_a_host_atom_Å": 1.34, "the_cell's_moment_μB": 0, "highest_filled_orbital": {"eV": 0.03, "percent_on_the_guest": 3}, "lowest_empty_orbital": {"eV": 0.93, "percent_on_the_guest": 4}}, "-2": {"is_settled": false, "nearest_atoms_Å": {"Si": [2.73, 2.75, 2.8, 2.84, 3.2, 3.23], "Ge": [3.08]}, "guest_off_its_site_Å": 1.02, "largest_move_of_a_host_atom_Å": 1.35, "the_cell's_moment_μB": 1, "moment_on_the_guest_μB": 0.04, "highest_filled_orbital": {"eV": 0.25, "percent_on_the_guest": 5}, "lowest_empty_orbital": {"eV": 0.96, "percent_on_the_guest": 5}}}}}, "structure": {"host": {"relaxed_in": "r²SCAN", "relaxed_by": "our DFT code", "cell": {"a": 3.886, "c": 5.493}, "sites": [["Ge", "1a", 0, 0, 0], ["Si", "1c", 0.5, 0.5, 0.5], ["Si", "2g", 0, 0.5, 0.2549]], "starting_structure": "an ordered model of a disordered alloy, made by putting other elements into a structure from the Materials Project or the Crystallography Open Database and relaxing it with the learned potential PET-OMat"}, "defect_in_r²SCAN": {"supercell_vectors_Å": [[-3.886, -7.771, -5.493], [3.886, -7.771, 5.493], [-7.771, 3.886, 5.493]], "the_16_nearest_atoms_from_the_guest_by_charge_Å": {"+1": [["Si", -2.25, -0.01, -1.46], ["Si", 2.68, 0.01, -0.96], ["Si", 0.54, -1.91, 2.09], ["Si", 0.54, 1.91, 2.09], ["Si", -1.43, -2.03, -2.27], ["Si", -1.44, 2.02, -2.27], ["Ge", -3.39, -0.01, 0.62], ["Ge", 0.53, -3.75, 0.53], ["Ge", 0.5, 3.76, 0.53], ["Si", 2.49, 1.97, -2.21], ["Si", 2.49, -1.96, -2.22], ["Si", 0.53, 1.94, -3.55], ["Si", 0.54, -1.94, -3.55], ["Si", -1.42, -1.93, 3.36], ["Si", -1.42, 1.95, 3.35], ["Si", -1.43, -3.86, -0.82]], "0": [["Si", -2.27, -0.02, -1.58], ["Si", 2.78, -0.01, -0.8], ["Si", 0.8, -1.86, 2.11], ["Si", 0.81, 1.86, 2.11], ["Si", -1.15, -2.02, -2.17], ["Ge", -3.13, -0.01, 0.69], ["Si", -1.18, 2.0, -2.2], ["Ge", 0.77, -3.75, 0.6], ["Ge", 0.75, 3.77, 0.62], ["Si", 2.73, 1.94, -2.11], ["Si", 2.74, -1.95, -2.13], ["Si", 0.78, 1.94, -3.47], ["Si", 0.79, -1.96, -3.48], ["Si", -1.14, 1.92, 3.42], ["Si", -1.15, -1.94, 3.42], ["Si", -1.19, 3.84, -0.78]], "-1, not settled": [["Si", 2.17, 0.04, -1.66], ["Si", -2.64, 0.0, -0.87], ["Si", -0.87, -1.76, 2.09], ["Si", -0.87, 1.82, 2.09], ["Ge", 3.04, 0.03, 0.61], ["Si", 1.11, -1.98, -2.29], ["Si", 1.08, 2.04, -2.26], ["Ge", -0.86, -3.7, 0.57], ["Ge", -0.87, 3.76, 0.56], ["Si", 1.09, -1.91, 3.36], ["Si", 1.11, 2.01, 3.34], ["Si", 1.08, -3.82, -0.84], ["Si", -2.81, -1.89, -2.24], ["Si", 3.0, -1.92, 1.99], ["Si", -2.84, 1.93, -2.21], ["Si", 3.02, 2.0, 1.96]], "-2, not settled": [["Si", 0.03, -2.15, 1.69], ["Si", 0.01, 2.64, 0.9], ["Si", 1.79, 0.88, -1.99], ["Si", -1.8, 0.89, -2.01], ["Ge", 0.02, -3.03, -0.56], ["Si", -1.98, -1.05, 2.28], ["Si", 2.01, -1.05, 2.29], ["Ge", 3.77, 0.89, -0.56], ["Ge", -3.77, 0.87, -0.58], ["Si", -1.94, -1.09, -3.28], ["Si", 1.98, -1.04, -3.32], ["Si", -1.95, -2.99, -1.9], ["Si", 1.96, -2.98, -1.98], ["Si", -3.87, -1.06, 0.86], ["Si", 3.87, -1.05, 0.85], ["Si", -1.9, 2.87, 2.24]]}}}, "notes": {"on all the methods": ["Charges from +1 to −3 were calculated, in a supercell of 48 atoms whose images lie 10.3 Å apart. There, at one mean-value k-point, away from Γ, VASP relaxed 71 defect structures with PBEsol, and then, with r²SCAN, the best at each charge that the defect held. A relaxation stops, often at its first step in the second functional, once it is predicted to gain under 4 meV more in the first or 8 meV in the second (16 after its first step), and that gain is counted. One that runs out of steps may have up to 50 meV left. The size correction (after Kumagai and Oba) uses a static permittivity of 12.4. Of the structures in PBEsol, 48 began from random distortions, at charges of +1, 0, −1 and −2. Where PBEsol left other forms near the best there, the lowest few were relaxed in r²SCAN too. Of the forms from PBEsol, the best with the guest on its site was also relaxed in r²SCAN, however high it lay, at +1. That stage found no clearly lower state that is counted. Since the first supercell's size can decide between close structures, six more of them, at charges of +1, 0 and −1, were relaxed in r²SCAN in a larger one too. No clearly lower state came of that.", "Only the nearest neighbours are listed, so longer bonds may be left out.", "Every value leaves out spin–orbit coupling, which in r²SCAN narrows the host's gap by 0.04 eV (7%).", "The host was relaxed with its symmetry kept. On a coarser k-mesh that both codes took, VASP's gap with the supercell's PAW files differs from our DFT code's in HSE06 by +0.010 eV (+1.1%), and in DD-RSH-CAM by +0.031 eV (+3.5%).", "DD-RSH-CAM's share of exact exchange comes from the electronic permittivity in r²SCAN, and wasn't made self-consistent. Fitted to the screening in the random-phase approximation on r²SCAN's bands, its inverse range is 1.23 Å⁻¹.", "The search can still miss a lower structure. In 91 settled defects of a random sample, twelve further random starting structures at each charge that they held lowered the least energy at some Fermi level by over 0.1 eV in 11, in r²SCAN's first supercell. The median of those falls was 0.4 eV (17% of the gap), and the largest 1.9 eV. Counting unstable charges too, 27 of 424 states fell by over 0.1 eV. This record's values include no such further random structures.", "To scale any error here, 0.1 eV is 11% of this crystal's gap in HSE06. The tests and other runs of ours that the methods' notes cite mostly used earlier builds of the programs."], "on r²SCAN": ["Aligned by the mean electrostatic potential, HSE06's valence-band top lies 0.23 eV below r²SCAN's, and its conduction-band bottom 0.12 eV above r²SCAN's, whose gap is 0.57 eV with the supercell's settings. Unless it is said below, a deep level stays put while those edges move, so its depth changes by that edge's shift.", "With r²SCAN, VASP also relaxed the states that are stable or nearly so in a larger supercell, of 96 atoms whose images lie 13.5 Å apart, and corrected them likewise. That changed their energies by +0.40 eV at +1, +0.29 eV at 0, +0.36 eV at −1 and +0.12 eV at −2. In that cell they and the perfect crystal were last relaxed with four k-points in place of one, which by itself changed their energies by up to 0.15 eV. The results include those changes, while the structures and the relaxation that follows a capture are the first cell's. Any other charge takes the change of the nearest one that was repeated. Counting from the valence-band top, the first cell alone gave (+1/0) at 0.38 eV; (0/−1) at 0.70 eV. Not all of that is settled. A still larger cell might move (+1/0), (−1/−2) and the formation energy by up to as much again, either way.", "At a charge of −2, with one unpaired electron and 54% of the atoms' spin on two Si, it has 6 Si at 2.73 to 3.22 Å and 1 Ge at 3.08 Å, where Ge had 4 Si at 2.39 Å, and lies 1.0 Å off the site, and one Si atom has moved 1.4 Å away from the defect's site. At a charge of −1, it has 6 Si at 2.73 to 3.23 Å and 1 Ge at 3.10 Å, where Ge had 4 Si at 2.39 Å, and lies 1.0 Å off the site, and one Si atom has moved 1.3 Å away from the defect's site. At a charge of 0, with one unpaired electron and 45% of the atoms' spin on one Si, it has 6 Si at 2.76 to 3.20 Å and 1 Ge at 3.20 Å, where Ge had 4 Si at 2.39 Å, and lies 1.0 Å off the site, and one Si atom has moved 1.4 Å away from the defect's site. At a charge of +1, with two unpaired electrons and 53% of the atoms' spin on two Si, it has 4 Si at 2.68 to 2.88 Å, where Ge had 4 Si at 2.39 Å, and lies 0.8 Å off the site, and one Si atom has moved 1.0 Å away from the defect's site.", "These energies put the crystal 8 meV per atom above its competing phases of other formulas, which is within the functional's error, so it is taken as level with them, which narrows the chemical potentials' range or fixes them.", "At a charge of +1 the defect can capture an electron from the conduction-band bottom, which frees 0.65 eV. The atoms then move, by 2.5 amu^½ Å in mass-weighted distance, and give 0.14 eV to phonons, so the emission peaks at 0.51 eV. By the forces that set off that motion, the phonons' mean energy is 24 meV, and so the Huang–Rhys factor is 5.8. That makes the band 0.14 eV wide at half its height in the cold, and 0.21 eV at 300 K. The two states' parabolas cross 0.46 eV up, which is the classical barrier to capture without light. Any error in HSE06's gap passes into these energies. Stiff modes rule the phonons' mean energy, so the Huang–Rhys factor is a lower bound. In our tests of an earlier version of this method in GaN, emission peaks were 0.15 to 0.9 eV too low, or 4 to 26% of its gap.", "The spin isn't settled, since in the first supercell, with two unpaired electrons the charge of −1 lies only about 0.07 eV higher than with none.", "At a charge of −2 the last electron lies on the host, is repelled by the defect, and is bound by less than the conduction-band bottom moves from r²SCAN to HSE06, so that charge isn't counted. Whether a charge more negative than −1 is stable isn't known, since that turns on an energy that this method can't give.", "These numbers aren't settled, and are only for information. With the Fermi level at the valence-band top, the formation energy came out at 5.93 eV at a charge of −2 and 7.33 eV at −3. Counted from the valence-band top, the runs put the level (−1/−2) at 0.86 eV.", "The supercell's shape and volume were held, and the strain around this Na reaches its images, so the formation energies may be too high or too low.", "The chemical potentials rest on energies at 0 K in r²SCAN, by our DFT code, of the elements, the host and any competing phases, each relaxed within its symmetry and searched for lower magnetic states in small cells. Those phases were picked from lists of known and predicted crystals by earlier calculations and learned potentials' estimates, so one may have been missed. Unmeasured cells that seem to be only the host with a little of the guest weren't counted."], "on HSE06": ["Our DFT code then relaxed the perfect cell and six of the defect's structures in HSE06, on the same lattice. The perfect cell's atoms hardly moved. The valence-band top and the gap of 0.91 eV are HSE06's by our DFT code for the crystal's own cell, whose atoms were relaxed likewise, but on a k-mesh and with its symmetry kept. That narrowed the gap by 0.01 eV.", "A charge of −2 isn't counted, since in r²SCAN the last carrier at −2 lies on the host, and is repelled by the defect.", "At each structure's end our DFT code searched for a lower electronic state, with the net spin free. The atoms were held in that search, so it can miss a state that is lower only once they have moved. For the states that count it found none more than 0.03 eV lower.", "With r²SCAN, VASP also relaxed the states that are stable or nearly so in a larger supercell, of 96 atoms whose images lie 13.5 Å apart, and corrected them likewise. That changed their energies by +0.40 eV at +1, +0.29 eV at 0, +0.36 eV at −1 and +0.12 eV at −2. In that cell they and the perfect crystal were last relaxed with four k-points in place of one, which by itself changed their energies by up to 0.15 eV. HSE06 wasn't run in that cell, and its energies at those charges are given the same changes. A still larger cell might move a level by up to as much again, either way. Any other charge takes the change of the nearest one that was repeated.", "As the Fermi level rises through the gap, the defect's charge seems to go from +1 to 0, then −1, then −2. (+1/0) lies 0.20 eV above the valence-band top and 0.71 eV below the conduction-band bottom. (0/−1) lies 0.72 eV above the valence-band top and 0.20 eV below the conduction-band bottom. (−1/−2) isn't settled, and came out 0.82 eV above the valence-band top and 0.10 eV below the conduction-band bottom.", "Counting from the valence-band top, the study from r²SCAN's energies, in HSE06's gap of 0.92 eV on r²SCAN's structure, has (+1/0) at 0.27 eV; (0/−1) at 0.78 eV; (−1/−2) at 0.86 eV. Not all of that study's levels are settled.", "At a charge of −2, with one unpaired electron and 47% of the atoms' spin on two Si, it has 6 Si at 2.74 to 3.24 Å and 1 Ge at 3.09 Å, where Ge had 4 Si at 2.39 Å, and lies 1.0 Å off the site, and one Si atom has moved 1.3 Å away from the defect's site. At a charge of −1, it has 6 Si at 2.73 to 3.24 Å and 1 Ge at 3.12 Å, where Ge had 4 Si at 2.39 Å, and lies 1.0 Å off the site, and one Si atom has moved 1.3 Å away from the defect's site. At a charge of 0, with one unpaired electron and 40% of the atoms' spin on one Si, it has 6 Si at 2.76 to 3.21 Å and 1 Ge at 3.23 Å, where Ge had 4 Si at 2.39 Å, and lies 1.0 Å off the site, and one Si atom has moved 1.4 Å away from the defect's site. At a charge of +1, with two unpaired electrons and 42% of the atoms' spin on two Si, it has 4 Si at 2.70 to 2.88 Å, where Ge had 4 Si at 2.39 Å, and lies 0.8 Å off the site, and one Si atom has moved 1.0 Å away from the defect's site.", "The defect's own relaxation in HSE06 gained 0.01 eV at +1, 0.01 eV at 0, 0.01 eV at −1, 0.01 eV at −2 and 0.02 eV at −3.", "At a charge of +1 the defect can capture an electron from the conduction-band bottom, which frees 0.71 eV. The atoms then move, by 2.4 amu^½ Å in mass-weighted distance, and give 0.17 eV to phonons, so the emission peaks at 0.54 eV. By the forces that set off that motion, the phonons' mean energy is 23 meV, and so the Huang–Rhys factor is 7.3. That makes the band 0.15 eV wide at half its height in the cold, and 0.23 eV at 300 K. The two states' parabolas cross 0.43 eV up, which is the classical barrier to capture without light. Any error in HSE06's gap passes into these energies. Stiff modes rule the phonons' mean energy, so the Huang–Rhys factor is a lower bound. This hybrid's light, as it's calculated here, wasn't checked against measurement.", "That near the conduction-band bottom, and at so high a charge, (−1/−2) may not lie in the gap at all, given the error of the correction for the cell's size."], "on DD-RSH-CAM": ["Our DFT code then relaxed the perfect cell and six of the defect's structures in DD-RSH-CAM, on the same lattice. The perfect cell's atoms hardly moved. The valence-band top and the gap of 0.86 eV are DD-RSH-CAM's by our DFT code for the crystal's own cell, whose atoms were relaxed likewise, but on a k-mesh and with its symmetry kept. That narrowed the gap by 0.03 eV. DD-RSH-CAM's share of exact exchange falls from 100% at short range to 8% at long range, which is the inverse of the crystal's electronic permittivity, and is half way between at 0.4 Å.", "A charge of −2 isn't counted, since in r²SCAN the last carrier at −2 lies on the host, and is repelled by the defect.", "At each structure's end our DFT code searched for a lower electronic state, with the net spin free. The atoms were held in that search, so it can miss a state that is lower only once they have moved. For the states that count it found none more than 0.03 eV lower.", "With r²SCAN, VASP also relaxed the states that are stable or nearly so in a larger supercell, of 96 atoms whose images lie 13.5 Å apart, and corrected them likewise. That changed their energies by +0.40 eV at +1, +0.29 eV at 0, +0.36 eV at −1 and +0.12 eV at −2. In that cell they and the perfect crystal were last relaxed with four k-points in place of one, which by itself changed their energies by up to 0.15 eV. DD-RSH-CAM wasn't run in that cell, and its energies at those charges are given the same changes. A still larger cell might move a level by up to as much again, either way. Any other charge takes the change of the nearest one that was repeated.", "As the Fermi level rises through the gap, the defect's charge seems to go from +1 to 0, then −1, then −2. (+1/0) lies 0.12 eV above the valence-band top and 0.74 eV below the conduction-band bottom. (0/−1) lies 0.67 eV above the valence-band top and 0.20 eV below the conduction-band bottom. (−1/−2) isn't settled, and came out 0.81 eV above the valence-band top and 0.05 eV below the conduction-band bottom.", "Counting from the valence-band top, the study from r²SCAN's energies, in HSE06's gap of 0.9 eV, has (+1/0) at 0.27 eV; (0/−1) at 0.78 eV; (−1/−2) at 0.86 eV. That puts (+1/0) 0.65 eV, (0/−1) 0.15 eV and (−1/−2) 0.07 eV below HSE06's conduction-band bottom. Not all of that study's levels are settled.", "At a charge of −2, with one unpaired electron and 45% of the atoms' spin on two Si, it has 6 Si at 2.73 to 3.23 Å and 1 Ge at 3.08 Å, where Ge had 4 Si at 2.39 Å, and lies 1.0 Å off the site, and one Si atom has moved 1.4 Å away from the defect's site. At a charge of −1, it has 6 Si at 2.73 to 3.24 Å and 1 Ge at 3.11 Å, where Ge had 4 Si at 2.39 Å, and lies 1.0 Å off the site, and one Si atom has moved 1.3 Å away from the defect's site. At a charge of 0, with one unpaired electron and 37% of the atoms' spin on one Si, it has 6 Si at 2.76 to 3.20 Å and 1 Ge at 3.22 Å, where Ge had 4 Si at 2.39 Å, and lies 1.0 Å off the site, and one Si atom has moved 1.4 Å away from the defect's site. At a charge of +1, with two unpaired electrons and 40% of the atoms' spin on two Si, it has 4 Si at 2.69 to 2.88 Å, where Ge had 4 Si at 2.39 Å, and lies 0.8 Å off the site, and one Si atom has moved 1.1 Å away from the defect's site.", "The defect's own relaxation in DD-RSH-CAM gained 0.01 eV at +1, 0.01 eV at 0, 0.01 eV at −1, 0.01 eV at −2 and 0.01 eV at −3.", "At a charge of −1 the defect can capture a hole from the valence-band top, which frees 0.67 eV. Its luminescence isn't settled, since in one parabola the forces would account for under half of the relaxation within the cell (as where a bond forms or breaks, or more rarely where one k-point sets the two states' unlike orientations apart in energy). The atoms then move, by 3.1 amu^½ Å in mass-weighted distance. Any error in DD-RSH-CAM's gap passes into these energies. The two charges' structures weren't found in matching places and orientations, and copies that are alike in the crystal can differ in energy in this supercell at its one k-point. So the final state was relaxed again from its copy nearest the initial structure, and ended 0.10 eV higher.", "That near the conduction-band bottom, and at so high a charge, (−1/−2) may not lie in the gap at all, given the error of the correction for the cell's size."]}, "run_times": ["HSE06 single point, with a search for lower states, in our DFT code, 2 runs (48 atoms): 77 to 278 s each on 8 vCPUs (AMD EPYC, Intel Xeon).", "HSE06 relaxation, with a search for lower states, in our DFT code, 7 runs (48 atoms): 35 to 1,101 s each on 8 vCPUs (AMD EPYC, Intel Xeon).", "HSE06 band edges of the host in our DFT code (4 atoms): 4 s on 16 vCPUs (AMD EPYC).", "HSE06 relaxation of the host's own cell in our DFT code (4 atoms): 11 s on 8 vCPUs (Intel Xeon).", "HSE06 band edges of the host in our DFT code (4 atoms): 14 s on 8 vCPUs (Intel Xeon).", "DD-RSH-CAM single point, with a search for lower states, in our DFT code, 2 runs (48 atoms): 107 to 183 s each on 8 vCPUs (AMD EPYC, Intel Xeon).", "DD-RSH-CAM relaxation, with a search for lower states, in our DFT code, 8 runs (48 atoms): 55 to 969 s each on 8 vCPUs (AMD EPYC, Intel Xeon).", "DD-RSH-CAM band edges of the host in our DFT code (4 atoms): 4 s on 16 vCPUs (AMD EPYC).", "DD-RSH-CAM relaxation of the host's own cell in our DFT code (4 atoms): 11 s on 8 vCPUs (AMD EPYC).", "DD-RSH-CAM band edges of the host in our DFT code (4 atoms): 12 s on 8 vCPUs (Intel Xeon).", "HSE06 single point of a reference in our DFT code, 2 runs (1 to 2 atoms): 14 to 16 s each on 8 vCPUs (AMD EPYC).", "r²SCAN single point, with a search for lower states, in our DFT code, 5 runs (48 atoms): 40 to 83 s each on 8 vCPUs (AMD EPYC, Intel Xeon).", "r²SCAN single point of a reference in our DFT code, 2 runs (1 to 2 atoms): 4 to 6 s each on 8 vCPUs (AMD EPYC).", "G₀W₀ of the host in our DFT code (4 atoms): 14 s on 16 vCPUs (Intel Xeon).", "G₀W₀ of a doped supercell in our DFT code (48 atoms): 73 s on 16 vCPUs (Intel Xeon)."]}